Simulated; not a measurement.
{"formula": "GdCo2Si2", "space_group": "I4/mmm", "property": "magnetic ground state among collinear orders", "method": {"name": "r²SCAN", "program": "dft", "known_error": "On compounds whose moments are Gd's in our tests, it told rightly whether a magnet has a net moment or is an antiferromagnet in 74 of 88, and gave a net moment to 14 of the 68 antiferromagnets. Its competing phases and elements may have used one too. Put on one zero, their energies agreed within 0.13 meV per atom in nine of ten, but about one magnetic run in fifty ended in another state."}, "notes": ["The moments are spins alone, and a site's is that within a sphere whose radius is about 0.4 of its atom's shortest bond.", "r²SCAN can choose the wrong magnetic order in a metal."], "caution": "Some of these results are doubtful; see the notes after them.", "structure": {"cell": {"a": 3.863, "c": 9.795}, "sites": [["Gd", "2a", 0, 0, 0], ["Co", "4d", 0, 0.5, 0.25], ["Si", "4e", 0, 0, 0.3696]], "relaxed_in": "r²SCAN", "starting_structure": "a calculated one from the Materials Project"}, "values": {"magnetic_order": "antiferromagnetic", "kind_of_order_is_decided_in_this_method": true, "net_moment_μB_per_formula_unit": 0.0, "site_moments_μB": {"Gd": [7.11, -7.11]}, "list_of_orders": [{"order": "the ground state's order (spins opposed in none of the Gd–Gd pairs at 3.87 Å and all at 5.61 Å)", "energy_meV_per_magnetic_atom": -34}, {"order": "spins opposed in all of the Gd–Gd pairs at 3.87 Å and half at 5.61 Å", "energy_meV_per_magnetic_atom": -22}, {"order": "spins opposed in half of the Gd–Gd pairs at 3.87 Å and half at 5.61 Å", "energy_meV_per_magnetic_atom": -2.4}, {"order": "parallel spins", "energy_meV_per_magnetic_atom": 0}]}, "measured": ["The measured magnetic order of its Gd atoms is antiferromagnetic, incommensurate, with k near (0, 0, 0.966), at 20 K, by resonant x-ray diffraction, on a single crystal (Lee et al., arXiv:2404.12119, 2024).", "A real order can be non-collinear, or repeat over a longer distance than any of the few arrangements that are calculated."], "ground_state": {"method": "r²SCAN", "program": "dft", "energy_above_hull_meV_per_atom": 0}, "notes_on_the_results": {"notes": ["By their coarse meshes of k-points, the list's energies can be several meV off.", "Spins are parallel out to 5.46 Å, and opposed in all of the Gd–Gd pairs at 5.61 Å and in none at 7.73 Å. The spins form alternating (001) layers, 4.9 Å apart.", "This is the lowest state found from four collinear starts. The list's distances and energies, per Gd, are from rougher runs with fewer k-points, on the structure relaxed from parallel spins. With the two compared states relaxed and with the full k-points, this state lies 32 meV per Gd below parallel spins."]}}